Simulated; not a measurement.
{"formula": "ZnS", "space_group": "F-43m", "property": "surface energy and band edges", "of": {"face": "(3 3 1)", "terminations": ["S, with Zn at 0.31 Å beneath it as cut", "Zn, with S at 0.31 Å beneath it as cut"]}, "method": {"name": "r²SCAN on a slab", "program": "dft"}, "notes": ["The cut breaks 9.5 Zn–S (2.33 Å) bonds per nm², for the two new faces together.", "The slab's two sides differ, so its energy and stress are their means, and any pair of numbers is in the order of the terminations.", "The slab is bare and stoichiometric. A learned potential (PET-OMat) chose its cut.", "The remaining notes are on the crystal's structure and ground state.", "The gap in r²SCAN is typically 20 to 30% too narrow, by our tests."], "caution": "Some of these results are doubtful; see the notes after them.", "values": {"mean_surface_energy_J_per_m2": null, "ionisation_energy_eV": null, "electron_affinity_eV": null}, "structure": {"cell": {"a": 5.39}, "sites": [["Zn", "4a", 0, 0, 0], ["S", "4c", 0.25, 0.25, 0.25]], "relaxed_in": "r²SCAN", "starting_structure": "a measured one from the Crystallography Open Database", "slab": {"atoms": 36, "thickness_A": 22.3, "surface_cell": {"a": 3.81, "b": 8.52, "gamma": 77.1}}}, "ground_state": {"method": "r²SCAN", "program": "dft", "energy_above_hull_meV_per_atom": 0, "magnetic_order": "none"}, "notes_on_the_results": {"notes": ["As cut, the slab has an electric field inside, from a polar cut or from charge that passes between its sides, and it wasn't relaxed. Another termination of this face needn't have one. Such a field tilts a slab's levels, and makes its energy depend on its thickness. So its figures are unreliable, and none is given as a value."], "on_the_method": {"known_error": "None applies, since it gives no value."}}, "run_times": {"this_property": ["The learned potential PET-OMat, screening and relaxations of candidate slabs, 4 runs (at most 128 atoms): from 23 s (1 face) to 78 s (7 faces) on 16 vCPUs (AMD EPYC), summing to 3.9 min.", "r²SCAN relaxation in a fixed cell, 2 runs (cell with vacuum, 3 steps): 36 s (24 atoms, 9 k-points) and 64 s (16 atoms, 15 k-points) on 4 vCPUs.", "r²SCAN relaxation in a fixed cell, 2 runs (cell with vacuum): 12 s (32 atoms, 9 k-points, 2 steps) and 43 s (22 atoms, 15 k-points, 3 steps) on 16 vCPUs.", "r²SCAN single point, 10 runs: from 3 s (2 atoms, 312 k-points) to 48 s (24 atoms, 16 k-points, cell with vacuum) on 4 vCPUs, summing to 3.1 min.", "r²SCAN single point, 6 runs: from 15 s (4 atoms, 2,832 k-points) to 11 min (76 atoms, 48 k-points, cell with vacuum) on 16 vCPUs (AMD EPYC), summing to 18 min.", "r²SCAN single point with band energies, 2 runs (cell with vacuum): 32 s (22 atoms, 24 k-points, bands at 33 k-points) and 67 s (32 atoms, 16 k-points, bands at 17 k-points) on 16 vCPUs.", "r²SCAN single point with band energies (2 atoms, 6×6×6 k-mesh, bands at 1 k-point): 2 s on 4 vCPUs (Intel Xeon).", "HSE06 single point, 3 runs: from 3 s (2 atoms, 6×6×6 k-mesh) to 92 s (24 atoms, 9 k-points, cell with vacuum) on 16 vCPUs, summing to 3.1 min.", "Together these used 7.8 vCPU-hours.", "These runs were for 4 cuts of its faces together."]}}